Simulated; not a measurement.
{"formula": "BaLa2Ti3O10", "space_group": "Cmcm", "property": "relaxed structure and formation energy", "method": {"name": "r²SCAN", "program": "dft", "known_error": "On oxides and halides in our tests, it missed measured formation enthalpies by 0.07 eV per atom and volumes by 1% on average. Its competing phases and elements may have used any of our builds. Put on one zero, their energies agreed within 0.13 meV per atom in nine of ten, but about one magnetic run in fifty ended in another state."}, "notes": ["The hull is built from a list of measured and predicted phases of these elements, in the same method. Most of those were relaxed by a learned potential and then loosely by DFT, which in a few left the potential's cell as it was.", "In our tests the cohesive energies of 22 transition metals missed by 0.4 eV per atom on average, and a compound carries its elements' errors in proportion.", "A label such as La1 counts that element's sites, in the structure's order.", "The formation energy is relative to bcc Ba, double hcp La, ω-Ti (lower in r²SCAN than its usual form) and O₂ molecules.", "The gap in r²SCAN is typically 20 to 30% too narrow, by our tests."], "structure": {"cell": {"a": 3.914, "b": 28.37, "c": 7.679}, "sites": [["Ba", "4c", 0, 0.2589, 0.25], ["La", "4c", 0, 0.4266, 0.25], ["La", "4c", 0, 0.579, 0.25], ["Ti", "4a", 0, 0, 0], ["Ti", "8f", 0, 0.1473, 0.5039], ["O", "4b", 0, 0.5, 0], ["O", "4c", 0, 0.1456, 0.25], ["O", "4c", 0, 0.875, 0.25], ["O", "4c", 0, 0.9865, 0.25], ["O", "8f", 0, 0.0669, 0.0424], ["O", "8f", 0, 0.2081, 0.5433], ["O", "8f", 0, 0.367, 0.0064]], "relaxed_in": "r²SCAN", "before_relaxation": {"source": "a calculated one from the Materials Project", "space_group": "Cmcm", "cell": {"a": 3.922, "b": 28.733, "c": 7.744}, "sites": [["Ba", "4c", 0, 0.265, 0.25], ["La", "4c", 0, 0.4255, 0.25], ["La", "4c", 0, 0.5769, 0.25], ["Ti", "4a", 0, 0, 0], ["Ti", "8f", 0, 0.1468, 0.5008], ["O", "4b", 0, 0.5, 0], ["O", "4c", 0, 0.1369, 0.25], ["O", "4c", 0, 0.8708, 0.25], ["O", "4c", 0, 0.9963, 0.25], ["O", "8f", 0, 0.0676, 0.0133], ["O", "8f", 0, 0.2079, 0.5278], ["O", "8f", 0, 0.3671, 0.0037]]}}, "values": {"formation_energy_eV_per_atom": -3.567, "energy_above_hull_meV_per_atom": 0, "cohesive_energy_eV_per_atom": 6.84, "band_gap_eV": 2.53, "gap_is_direct": false, "least_direct_gap_eV": 2.57, "density_g_per_cm3": 5.6, "volume_Å3_per_atom": 13.32, "magnetic_order": "none", "dimensions_of_bonding": 3, "is_polar": false, "nearest_neighbours_Å": {"Ti–O": 1.75, "La–O": 2.44, "Ba–O": 2.67}, "neighbours": {"Ba": "7 O (2 at 2.67, 4 at 2.69 and 1 at 3.21 Å) [2 more O at 3.59 Å]", "La1": "12 O at 2.44 to 2.98 Å [distorted LaO₁₂ cuboctahedron]", "La2": "10 O at 2.50 to 2.95 Å [2 more O at 3.27 Å]", "Ti1": "6 O (2 at 1.93 and 4 at 1.96 Å) [TiO₆ octahedron]", "Ti2": "6 O (5 at 1.75 to 2.00 and 1 at 2.31 Å) [TiO₆ octahedron, uneven bonds, angles 78 to 101°]", "O1": "2 Ti at 1.96 Å (180° apart) and 4 La (2 at 2.83 and 2 at 2.95 Å)", "O2": "2 Ti at 1.95 Å (177° apart), 2 La at 2.72 Å and 1 Ba at 3.21 Å", "O3, O4 and O7": "2 Ti at 1.96 to 2.00 Å (143 to 157° apart) and 2 La at 2.44 to 2.59 Å", "O5": "2 Ti at 1.93 and 2.31 Å (161° apart) and 4 La (2 at 2.55 and 2 at 2.98 Å)", "O6": "1 Ti at 1.75 Å and 3 Ba (1 at 2.67 and 2 at 2.69 Å)"}, "shortest_distances_of_other_pairs_Å": {"La–Ti": 3.38, "Ba–Ti": 3.72, "Ti–Ti": 3.78, "La–La": 3.84, "Ba–Ba": 3.91}, "lowest_mixture_of_other_formulas": [{"formula": "La2Ti2O7", "space_group": "P2_1", "share_of_atoms": 0.688, "formation_energy_eV_per_atom": -3.639, "structure_is_from": "the Materials Project"}, {"formula": "BaTiO3", "space_group": "R3m", "share_of_atoms": 0.312, "formation_energy_eV_per_atom": -3.408, "structure_is_from": "the Materials Project"}], "energy_above_that_mixture_meV_per_atom": 0}, "measured": ["Measured on BaLa2Ti3O10 (C222): band gap 3.33 eV (powder, diffuse reflectance)."], "notes_on_the_results": {"notes": ["DFT reaches this structure both by itself and after a learned potential has taken the relaxation's first steps. No distortion of lower symmetry was looked for, except any that an order of spins or orbitals brings, so the crystal may be unstable against one.", "Through its 7 O, Ba shares edges with 6 Ba and 2 Ti, and corners with 2 La and 4 Ti. Through its 12 O, La1 shares faces with 4 La and 8 Ti, an edge with 1 La, and corners with 6 La. Through its 10 O, La2 shares faces with 4 La and 4 Ti, edges with 1 La and 4 Ti, and corners with 2 Ba and 6 La. Through its 6 O, Ti1 shares faces with 4 La, edges with 4 La, and corners with 6 Ti (Ti–O–Ti 157 to 180°). Through its 6 O, Ti2 shares faces with 4 La, an edge with 1 Ba, and corners with 2 Ba and 5 Ti (Ti–O–Ti 143 to 177°).", "Another structure of this formula, one built by analogy with a form of BaNd₂Ti₃O₁₀, in space group P2_1/m, lies 4 meV per atom below the crystal, which counts as a tie, and has nearly the same volume.", "The relaxed crystal is itself among the listed phases, one from the Materials Project, and the Materials Project or the COD lists a sample in its space group.", "No moments survive from a start with parallel spins.", "The band gap is indirect, from the zone-boundary point k = (0.5, 0.5, 0) to Γ. The least direct gap lies at the zone-boundary point k = (0, 1, 0). Here k is in the reciprocal axes of the conventional cell."]}, "run_times": {"relaxation_and_ground_state": ["The learned potential PET-MAD, first guess at the structure, which DFT may not use (32 atoms): 18 s on 4 vCPUs (AMD EPYC).", "r²SCAN single point, 3 runs (32 atoms): from 13 s (36 k-points, spin-polarised) to 19 s (120 k-points) on 16 vCPUs (AMD EPYC), summing to 46 s.", "r²SCAN relaxation, 2 runs (32 atoms): 11 s (20 k-points, 6 steps) and 22 s (36 k-points, 8 steps) on 16 vCPUs (AMD EPYC).", "r²SCAN single point with band energies, 2 runs (32 atoms, 36 k-points): 11 s (bands at 21 k-points) and 19 s (bands at 51 k-points) on 16 vCPUs (AMD EPYC).", "Together these used 30 vCPU-minutes."]}}